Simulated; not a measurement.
{"formula": "Mn7SnN2", "space_group": "P4/mmm", "property": "Bader charges", "method": {"name": "r²SCAN, with Bader's analysis of the density", "program": "our DFT code", "known_error": "In our tests on over 100 crystals, our DFT code's and VASP's mean charges of an element differed by 0.01 e in the median, and by about 0.3 e at most, in perchlorates, where our DFT code's match a calculation with all the electrons."}, "notes": ["Sites are numbered by element in the order of the structure's list, and are given only where an element's atoms differ by 0.05 e or more.", "A Bader charge is not an oxidation state: in a salt it's usually smaller, and in an alloy it also counts how the atoms share the space.", "Our own script averages the atoms' charges, and gives any maximum of the density on a bond between two like atoms of a non-metal or metalloid to those atoms.", "Electrons between the atoms, as in an electride, count as an atom's unless the density has a maximum there.", "The values leave out spin–orbit coupling.", "The remaining notes are on the crystal's structure and ground state.", "r²SCAN can give a metal moments that are too large, or that the real one lacks, and can choose the wrong order.", "r²SCAN's large moments on Mn made several metals' volumes over 5% too large in our tests."], "structure": {"cell": {"a": 4.038, "c": 8.062}, "sites": [["Mn", "1a", 0, 0, 0], ["Mn", "1b", 0, 0, 0.5], ["Mn", "1c", 0.5, 0.5, 0], ["Mn", "4i", 0, 0.5, 0.2353], ["Sn", "1d", 0.5, 0.5, 0.5], ["N", "2g", 0, 0, 0.2442]], "relaxed_in": "r²SCAN", "starting_structure": "a calculated one from the Alexandria database"}, "values": {"mean_charges_e": {"Mn": 0.57, "Sn": -0.72, "N": -1.65}, "charges_of_unlike_sites_e": {"Mn1": 0.58, "Mn2": 0.79, "Mn3": 0.05, "Mn4": 0.65}, "mean_basin_volumes_Å3": {"Mn": 12.5, "Sn": 23.9, "N": 10.1}}, "ground_state": {"method": "r²SCAN", "program": "our DFT code", "energy_above_hull_meV_per_atom": 0, "magnetic_order": "ferrimagnetic"}, "run_times": {"this_property": ["Our DFT code, r²SCAN single point with Bader charges (10 atoms, 648 k-points, spin-polarised): 75 s on 4 vCPUs (AMD EPYC)."]}}